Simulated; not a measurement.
{"formula": "Ca2Co2Si2C", "space_group": "C2/m", "property": "Bader charges", "method": {"name": "r²SCAN, with Bader's analysis of the density", "program": "our DFT code", "known_error": "In our tests on over 100 crystals, our DFT code's and VASP's mean charges of an element differed by 0.01 e in the median, and by about 0.3 e at most, in perchlorates, where our DFT code's match a calculation with all the electrons."}, "notes": ["A Bader charge is not an oxidation state: in a salt it's usually smaller, and in an alloy it also counts how the atoms share the space.", "Our own script averages the atoms' charges, and gives any maximum of the density on a bond between two like atoms of a non-metal or metalloid to those atoms.", "Electrons between the atoms, as in an electride, count as an atom's unless the density has a maximum there.", "The remaining notes are on the crystal's structure and ground state.", "r²SCAN puts the magnetic metals Cr, Fe and Co too low in energy beside many of their compounds, so one that has been made can seem unstable, most of all where that element is among its competing phases."], "caution": "The crystal's structure or ground state is in some doubt; see the notes after the results.", "structure": {"cell": {"a": 10.486, "b": 3.957, "c": 6.932, "beta": 130.54}, "sites": [["Ca", "4i", 0.4349, 0, 0.1677], ["Co", "4i", 0.1965, 0, 0.3049], ["Si", "4i", 0.1575, 0, 0.5933], ["C", "2a", 0, 0, 0]], "relaxed_in": "r²SCAN", "starting_structure": "a calculated one from the Alexandria database"}, "values": {"mean_charges_e": {"Ca": 1.37, "Co": -0.35, "Si": -0.45, "C": -1.14}, "mean_basin_volumes_Å3": {"Ca": 12.8, "Co": 14.7, "Si": 20.3, "C": 13.8}}, "ground_state": {"method": "r²SCAN", "program": "our DFT code", "energy_above_hull_meV_per_atom": 60, "magnetic_order": "antiferromagnetic"}, "notes_on_the_results": {"notes": ["The remaining notes are on the crystal's structure and ground state.", "DFT often gives a metal weak moments that the real one lacks, so this one's may not be real."]}, "run_times": {"this_property": ["Our DFT code, r²SCAN single point with Bader charges (14 atoms, 450 k-points, spin-polarised): 41 s on 16 vCPUs (AMD EPYC)."]}}